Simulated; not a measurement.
{"formula": "La2Ni2In", "space_group": "P4/mbm", "property": "relaxed structure and formation energy", "method": {"name": "r²SCAN", "program": "dft", "known_error": "On alloys and other crystals with few anions or none in our tests, it missed measured formation enthalpies by 0.05 eV per atom and volumes by 1.5% on average. Its competing phases and elements may have used one too. Put on one zero, their energies agreed within 0.13 meV per atom in nine of ten, but about one magnetic run in fifty ended in another state."}, "notes": ["A learned potential took the relaxation's first steps, and DFT finished it. No distortion of lower symmetry was looked for, except any that an order of spins or orbitals brings, so the crystal may be unstable against one.", "The hull is built from a list of measured and predicted phases of these elements, in the same method. Most of those were relaxed by a learned potential and then loosely by DFT, which in a few left the potential's cell as it was.", "In our tests the cohesive energies of 22 transition metals missed by 0.4 eV per atom on average, and a compound carries its elements' errors in proportion.", "The states at the Fermi level are averaged over about 0.1 eV.", "The formation energy is relative to double hcp La, ferromagnetic fcc Ni and tetragonal In.", "A real form can lie above another if it is made at high pressure or temperature. DFT can also misrank two forms, as r²SCAN puts rutile above anatase, and hcp Co above bcc."], "values": {"formation_energy_eV_per_atom": -0.436, "energy_above_hull_meV_per_atom": 16, "cohesive_energy_eV_per_atom": 4.35, "band_gap_eV": 0.0, "states_at_fermi_level_per_eV_per_atom": 0.68, "unenhanced_sommerfeld_coefficient_mJ_per_K2_per_mol_of_atoms": 1.61, "density_g_per_cm3": 7.51, "volume_Å3_per_atom": 22.55, "magnetic_order": "none", "dimensions_of_bonding": 3, "is_polar": false, "nearest_neighbours_Å": {"Ni–Ni": 2.51, "La–Ni": 2.95, "Ni–In": 3.05}, "neighbours": {"La": "6 Ni (2 at 2.95 and 4 at 3.00 Å), 4 In at 3.41 Å and 7 La (1 at 3.83, 2 at 3.89 and 4 at 3.96 Å)", "Ni": "1 Ni at 2.51 Å, 6 La (2 at 2.95 and 4 at 3.00 Å) and 2 In at 3.05 Å", "In": "4 Ni at 3.05 Å and 8 La at 3.41 Å"}, "shortest_distances_of_other_pairs_Å": {"In–In": 3.89}, "lowest_mixture_of_other_formulas": [{"formula": "La11Ni4In9", "space_group": "Cmmm", "share_of_atoms": 0.533, "formation_energy_eV_per_atom": -0.584, "structure_is_from": "the Materials Project"}, {"formula": "La7Ni16", "space_group": "I-42m", "share_of_atoms": 0.398, "formation_energy_eV_per_atom": -0.278, "structure_is_from": "the Materials Project"}, {"formula": "LaNi", "space_group": "Cmcm", "share_of_atoms": 0.069, "formation_energy_eV_per_atom": -0.264, "structure_is_from": "the Materials Project"}], "energy_above_that_mixture_meV_per_atom": 4}, "measured": ["Measurements find no magnetic order, down to 1.8 K, by magnetic susceptibility, on single crystals (Maiwald et al., arXiv:2008.06104, 2020).", "The measured Debye temperature is 226 K, from the low-temperature heat capacity, on single crystals (Maiwald et al., arXiv:2008.06104, 2020).", "The measured resistivity is 63 μΩ cm, along c, including a residual resistivity of about 16 μΩ cm, at 300 K, by passing current along c, on a single crystal (Maiwald et al., arXiv:2008.06104, 2020).", "The measured electron–phonon coupling is 0.46, by McMillan's formula, from the critical and Debye temperatures, on single crystals (Maiwald et al., arXiv:2008.06104, 2020).", "The measured superconducting critical temperature is 0.89 K, on a single crystal (Maiwald et al., arXiv:2008.06104, 2020).", "The measured Sommerfeld coefficient is 13.01 mJ/K² per mole of formula units, from 1 to 4 K, from the heat capacity, on single crystals (Maiwald et al., arXiv:2008.06104, 2020).", "Measured: Sommerfeld coefficient 2.6 mJ/(K² mol of atoms) (from 1 to 4 K, from the heat capacity, on single crystals).", "Measured: band gap 0 eV (tetragonal Mo2FeB2 type, metallic, no gap)."], "structure": {"cell": {"a": 7.615, "c": 3.889}, "sites": [["La", "4g", 0.178, 0.678, 0], ["Ni", "4h", 0.3835, 0.8835, 0.5], ["In", "2b", 0, 0, 0.5]], "relaxed_in": "r²SCAN", "before_relaxation": {"source": "a calculated one from the Materials Project", "space_group": "P4/mbm", "cell": {"a": 7.586, "c": 3.851}, "sites": [["La", "4g", 0.1754, 0.6754, 0], ["Ni", "4h", 0.38, 0.88, 0.5], ["In", "2b", 0, 0, 0.5]]}}, "notes_on_the_results": {"notes": ["The crystal lies 16 meV per atom above another structure of this formula, one built by analogy with a form of Sm₂Ni₂In, in space group Cmmm. That structure has a formation energy of −0.452 eV per atom and 23.1 Å³ per atom, and is listed with 5 atoms in its primitive cell. On its own mesh of k-points, that structure's gap is zero in r²SCAN.", "The relaxed crystal is itself among the listed phases, one from the Materials Project, and the Materials Project or the COD lists a sample in its space group.", "No lower state came from starting with parallel or opposed spins."]}, "run_times": {"relaxation_and_ground_state": ["The learned potential PET-OMat, first guess at the structure, which DFT may not use (10 atoms): 8 s on 4 vCPUs (Intel Xeon).", "r²SCAN single point, 9 runs (10 atoms): from 10 s (192 k-points, light settings) to 31 s (160 k-points, spin-polarised, light settings) on 4 vCPUs (AMD EPYC), summing to 2.9 min.", "r²SCAN single point, 3 runs (20 atoms, 96 k-points, spin-polarised, light settings): 10 to 16 s each on 16 vCPUs (AMD EPYC), summing to 36 s.", "r²SCAN relaxation (10 atoms, 160 k-points, 6 steps): 27 s on 4 vCPUs (AMD EPYC).", "r²SCAN relaxation (10 atoms, 400 k-points, 4 steps): 15 s on 16 vCPUs (AMD EPYC).", "r²SCAN single point with band energies (10 atoms, 192 k-points, bands at 119 k-points): 13 s on 16 vCPUs (AMD EPYC).", "Together these used 31 vCPU-minutes."]}}